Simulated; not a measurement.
{"property": "XPS core-level shifts at a defect", "host": "α-quartz SiO₂", "formula": "SiO2", "space_group": "P3_221", "defect": "Sn on a site of Si", "symbol": "Sn_Si(0)", "charge": 0, "series": ["Core-level shifts of the host's atoms around a guest on a site of Si in α-quartz SiO₂"], "method": "Every value is calculated by DFT, and not measured, in the plane-wave PAW program VASP 6.6.1. The cell has 144 sites, on a lattice from r²SCAN in our DFT code, with one mean-value k-point, a cutoff of 410 eV and the PAW files O, Si_GW and Sn_d. The start is the lowest state of this charge in an earlier search of many sites, shapes and spins, in r²SCAN and HSE06. Its relaxation is in the meta-GGA r²SCAN, as a closed shell. That state's bonds, charges and core levels are used to choose at most three atoms, within 5.5 Å of the defect. On that structure, r²SCAN, the screened hybrid HSE06 and the GGA PBEsol give each one's binding energy as the difference of two total energies (ΔSCF), without and with a whole core hole. Its electron leaves the cell, the valence electrons relax, and the atoms and the other core electrons are held. The hole has no spin, and there is no spin–orbit coupling. Such an energy holds a constant of the PAW file, so only its shift is given, from a reference in the same supercell. Our own code aligns each cell with the perfect one by its far atoms' core levels, and takes out the potential of a charged defect's images, as Kumagai and Oba's point charges (Phys. Rev. B 89, 195205) in the crystal's calculated static permittivity. Bader charges are from critic2, with the smooth valence density summed in the whole density's basins, so they can differ from all-electron ones. The warm-ups start from neutral atoms' density, which in a charged cell draws a harmless warning from VASP's mixer (BRMIX).", "definitions": "A positive shift is to a higher binding energy. It's that between two peaks of one sample, with one Fermi level, in the limit of few defects. A defect that moves the Fermi level also moves all the peaks together, which isn't counted. A charged defect's own potential is counted, with no screening by free carriers or by a nearby defect of the other sign. The initial-state part is from the Kohn–Sham core level in the ground state, and the screening part is the rest, which is negative where the electrons screen the hole better than at the reference. The final state is the one that an SCF with a closed shell reached, and there are no satellites, widths or intensities. Few atoms lie beside a dilute defect, so a shift doesn't show that its peak could be seen. A small v is a vacancy.", "lab_check": "This method missed its lab check, whose mark was a mean miss of 25%. On 36 shifts of a host's atom with one or two known bonds changed, r²SCAN's mean miss was 0.63 eV, or 56% of the measured shifts' mean size (59% in HSE06 and 52% in PBEsol). Of the 34 that were measured at 0.3 eV or more, it gave 33 the right sign and 1 almost no shift, but it gave the smaller shift of Si–H in silicon the wrong sign. All are lines of O, C, Si, Ge or As, so no metal's line was checked, and none was measured at a lone defect in a bulk crystal. They are of the same bond at a surface, at an interface or in a film, where its strain, screening and charge differ. Our shift was too large in 13 of the 14 where our defect was charged (mostly O–H), and too small in 15 of the 22 where it was neutral. On 6 shifts between two forms of a guest, mostly in heavily doped or implanted samples, r²SCAN's mean miss was 2.55 eV (89%), with every sign right. Most of that miss is from two shifts in SiO₂ between forms of opposite charge, which it made about 2.5 times too large.", "known_error": "In our tests in r²SCAN, a cell about twice as large moved 35 shifts at 16 charged defects by a mean 0.02 eV (1.5% of their mean size) and at most 0.08, and 12 shifts at 6 neutral ones by a mean 0.04 eV (6%) and at most 0.15, at a deep defect in silicon. A cutoff of 600 eV with harder PAW files for the light elements moved 20 shifts by a mean 0.01 eV (0.7%). Like atoms' core levels in the perfect cells differ by up to 0.04 eV, and mostly by under 0.01, so a shift of under 0.1 eV means little. Searching 61 defects again, with three times the random moves, found a lower state at 7 of their 183 stable charges (4%).", "notes": ["Sn's own line isn't given, as this defect is the reference for Sn's other forms in this crystal.", "In our tests on a few gas molecules, the frozen core of this PAW file for Si made Si 2p shifts about 10% larger than all-electron ΔSCF's in PySCF with bonds to F or Cl, and about 20% with bonds to O."], "lines": [{"line": "O 1s", "atom": "O3", "which": "the O whose bonds the defect changes most, or one of several such, which is on or near a site of its own, 1.9 Å from the nearest part of the defect", "neighbours_in_r²SCAN": "1 Si at 1.61 Å and 1 Sn at 1.91 Å", "Bader_charge_in_r²SCAN_e": -1.43, "against": "the line of O in the perfect crystal", "shift_eV": {"r²SCAN": -0.55, "HSE06": -0.52, "PBEsol": -0.52}, "agreement_between_methods": "The three methods agree on the sign. They span 0.03 eV, or 6% of their mean size.", "parts_in_r²SCAN_eV": {"initial_state": 0.04, "screening": -0.59}, "alignment_and_images_included_in_r²SCAN_eV": 0.08, "reference_sites_in_r²SCAN": [{"neighbours": "2 Si at 1.61 to 1.62 Å", "Bader_charge_e": -1.62}]}, {"line": "Si 2p", "atom": "Si9", "which": "of the Si at and around the defect, the one with the largest initial-state shift, which is on or near a site of its own, 3.2 Å from the nearest part of the defect", "neighbours_in_r²SCAN": "4 O at 1.61 to 1.62 Å", "Bader_charge_in_r²SCAN_e": 3.22, "against": "the line of Si in the perfect crystal", "shift_eV": {"r²SCAN": -0.25, "HSE06": -0.24, "PBEsol": -0.24}, "agreement_between_methods": "The three methods agree on the sign. They span 0.01 eV, or 4% of their mean size.", "parts_in_r²SCAN_eV": {"initial_state": -0.16, "screening": -0.09}, "alignment_and_images_included_in_r²SCAN_eV": 0.08, "reference_sites_in_r²SCAN": [{"neighbours": "4 O at 1.61 to 1.62 Å", "Bader_charge_e": 3.23}]}], "structure_in_r²SCAN": {"shape": "One Sn lies on a 4-fold site of Si, with 4 O at 1.91 to 1.92 Å.", "largest_force_eV_per_Å": 0.03, "triplet_above_the_closed_shell_at_this_structure_and_k_point_eV": 5.5, "nearest_and_most_shifted_atoms": {"columns": "atom, x, y and z (Å from the defect's middle), Bader charge (e), and initial-state shift (eV; O 1s and Si 2p) from its own site in the perfect crystal, or for one of the defect's own atoms from its reference", "rows": ["Sn1 0.000 0.000 0.000 +2.53 –", "O2 -0.645 1.675 -0.660 -1.43 +0.04", "O3 1.776 0.314 0.640 -1.43 +0.04", "O4 -0.066 -1.289 -1.423 -1.43 +0.02", "O5 -1.067 -0.707 1.433 -1.43 +0.02", "Si6 2.579 -0.370 1.861 +3.22 -0.13", "Si7 -2.575 -0.385 1.896 +3.22 -0.16", "Si8 -1.636 2.043 -1.878 +3.22 -0.14", "Si9 0.965 -2.436 -1.884 +3.22 -0.16", "O10 1.854 -1.725 2.365 -1.62 +0.10", "O11 -0.628 2.466 2.377 -1.62 +0.11", "O12 -2.474 0.761 -2.394 -1.62 +0.09", "O13 -3.467 0.122 0.639 -1.62 +0.06", "O14 2.501 0.673 -2.417 -1.62 +0.11", "O15 1.862 -2.954 -0.634 -1.62 +0.05", "O16 1.380 3.601 1.156 -1.61 -0.04"]}, "primitive_cell_Å": ["4.9192 0.0000 0.0000", "-2.4596 4.2602 0.0000", "0.0000 0.0000 5.4160"], "supercell_matrix": [[-2, 1, 0], [-2, -3, 0], [2, 1, 2]], "nearest_image_Å": 13}, "run_times": ["r²SCAN relaxation in VASP, with core levels, a triplet's single point and Bader charges (144 atoms): 1,082 s on 16 vCPUs (AMD EPYC).", "r²SCAN relaxation of the perfect cell in VASP, with core levels and Bader charges (144 atoms): 271 s on 16 vCPUs (Intel Xeon).", "r²SCAN single point in VASP, and its Bader charges in critic2, 2 runs (144 atoms): 191 to 197 s each on 16 vCPUs (AMD EPYC).", "r²SCAN single points without a core hole and with each, in VASP, from a semilocal warm-up, 3 runs (144 atoms): 248 to 1,715 s each on 16 vCPUs (AMD EPYC, Intel Xeon).", "HSE06 single point without a core hole, in VASP, from a semilocal warm-up, 2 runs (144 atoms): 608 to 610 s each on 16 vCPUs (AMD EPYC, Intel Xeon).", "HSE06 single point with a core hole, in VASP, from a semilocal warm-up, 4 runs (144 atoms): 949 to 1,725 s each on 16 vCPUs (AMD EPYC).", "PBEsol single points without a core hole and with each, in VASP, from a semilocal warm-up, 3 runs (144 atoms): 152 to 186 s each on 16 vCPUs (AMD EPYC).", "PBEsol single point without a core hole, in VASP, from a semilocal warm-up (144 atoms): 74 s on 16 vCPUs (Intel Xeon)."]}